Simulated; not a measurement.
{"formula": "VCrMnGa", "space_group": "F-43m", "property": "Bader charges", "method": {"name": "r²SCAN, with Bader's analysis of the density", "program": "our DFT code", "known_error": "In our tests on over 100 crystals, our DFT code's and VASP's mean charges of an element differed by 0.01 e in the median, and by about 0.3 e at most, in perchlorates, where our DFT code's match a calculation with all the electrons."}, "notes": ["A Bader charge is not an oxidation state: in a salt it's usually smaller, and in an alloy it also counts how the atoms share the space.", "Our own script averages the atoms' charges, and gives any maximum of the density on a bond between two like atoms of a non-metal or metalloid to those atoms.", "Electrons between the atoms, as in an electride, count as an atom's unless the density has a maximum there.", "The remaining notes are on the crystal's structure and ground state.", "r²SCAN puts the magnetic metals Cr, Fe and Co too low in energy beside many of their compounds, so one that has been made can seem unstable, most of all where that element is among its competing phases.", "r²SCAN can give a metal moments that are too large, or that the real one lacks, and can choose the wrong order."], "values": {"mean_charges_e": {"V": 0.6, "Cr": 0.17, "Mn": -0.24, "Ga": -0.53}, "mean_basin_volumes_Å3": {"V": 11.3, "Cr": 12.4, "Mn": 13.5, "Ga": 14.8}}, "structure": {"cell": {"a": 5.926}, "sites": [["V", "4a", 0, 0, 0], ["Cr", "4c", 0.25, 0.25, 0.25], ["Mn", "4d", 0.75, 0.75, 0.75], ["Ga", "4b", 0.5, 0.5, 0.5]], "relaxed_in": "r²SCAN", "starting_structure": "a calculated one from the Open Quantum Materials Database"}, "ground_state": {"method": "r²SCAN", "program": "our DFT code", "energy_above_hull_meV_per_atom": 10, "magnetic_order": "ferrimagnetic"}, "run_times": {"this_property": ["Our DFT code, r²SCAN single point with Bader charges (4 atoms, 16×16×16 k-mesh, spin-polarised): 66 s on 4 vCPUs (AMD EPYC)."]}}